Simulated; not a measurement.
{"formula": "CuGaOS", "space_group": "P2_1/c", "property": "Seebeck coefficient against doping and temperature", "of": {"carriers": "electrons"}, "method": {"name": "Boltzmann equation at a constant relaxation time, on HSE06's bands with spin–orbit coupling, as our own script fitted them to its levels and r²SCAN's", "program": "The DFT code and BoltzTraP2 26.3.1", "known_error": "In our tests on 16 doped crystals with gaps under 1 eV in r²SCAN, it missed 66 measured coefficients by 20 μV/K in the median, and nine in ten by under 70. Our checks add no k-points between the lines that a note describes, so a value can occasionally be off by several times what they show, above all where many bands cross near an edge, as in a supercell."}, "notes": ["Each mass is that of one parabolic band with as many electrons and the same conductivity or Seebeck coefficient.", "The values without an axis are for grains of all orientations side by side. In so low a symmetry the axes are the conductivity's principal ones, which are found anew at each doping and temperature.", "While one sign of carrier conducts, the coefficient depends on how the relaxation time changes with energy, and not on its length. The second set of values has scattering in proportion to the density of states, which in doped crystals missed measurements by more, nearly always falling short, and sometimes had the wrong sign.", "The highest power factor is sought among the dopings of 10¹⁷ to 10²¹ per cm³ that give the coefficient the carriers' own sign, and leave the Fermi level within 0.5 eV of the gap.", "Doping only moves the Fermi level in the static crystal's bands, which is crude at 10²¹ per cm³. Phonon drag and polarons are left out, and whether the crystal can be so doped or so heated isn't calculated.", "The remaining notes are on the crystal's structure and ground state.", "r²SCAN puts Cu's and Ag's filled d levels too high, so such a compound's gap is typically 0.6 to 1.1 eV too narrow, and can close."], "caution": "Some of these results are doubtful; see the notes after them.", "values": {"net_doping_per_cm3": [1e+18, 1e+19, 1e+20, 1e+21], "seebeck_coefficient_microvolt_per_K": {"300 K": [-308, -131, -36, null], "600 K": [-399, -209, -71, null], "900 K": [-454, -261, -102, null]}, "seebeck_coefficient_with_scattering_by_density_of_states_microvolt_per_K": {"300 K": [-262, -93, -16, null], "600 K": [-346, -160, -35, null], "900 K": [-398, -206, -55, null]}, "seebeck_coefficient_by_axis_microvolt_per_K": {"best conducting": {"300 K": [-308, -132, -36, null], "600 K": [-399, -210, -71, null], "900 K": [-455, -262, -103, null]}, "second": {"300 K": [-307, -131, -36, null], "600 K": [-398, -208, -70, null], "900 K": [-453, -260, -101, null]}, "third": {"300 K": [-308, -131, -36, null], "600 K": [-399, -210, -71, null], "900 K": [-454, -262, -103, null]}}, "conductivity_over_relaxation_time_1e18_per_ohm_m_s": {"300 K": [0.12, 1.1, 9.3, null], "600 K": [0.11, 1.1, 9.1, null], "900 K": [0.1, 1.0, 8.9, null]}, "conductivity_over_relaxation_time_by_axis_1e18_per_ohm_m_s": {"best conducting": {"300 K": [0.14, 1.4, 11, null], "600 K": [0.13, 1.3, 11, null], "900 K": [0.13, 1.2, 11, null]}, "second": {"300 K": [0.11, 1.0, 8.3, null], "600 K": [0.099, 0.97, 8.1, null], "900 K": [0.093, 0.91, 7.9, null]}, "third": {"300 K": [0.1, 0.99, 8.2, null], "600 K": [0.096, 0.94, 8.0, null], "900 K": [0.091, 0.89, 7.8, null]}}, "undoped_seebeck_coefficient_microvolt_per_K": {"900 K": -516}, "undoped_seebeck_coefficient_with_scattering_by_density_of_states_microvolt_per_K": {"900 K": -715}, "undoped_seebeck_coefficient_by_axis_microvolt_per_K": {"best conducting": {"900 K": -668}, "second": {"900 K": -396}, "third": {"900 K": -472}}, "undoped_conductivity_over_relaxation_time_1e18_per_ohm_m_s": {"900 K": 0.0028}, "undoped_conductivity_over_relaxation_time_by_axis_1e18_per_ohm_m_s": {"best conducting": {"900 K": 0.003}, "second": {"900 K": 0.0028}, "third": {"900 K": 0.0026}}, "undoped_carriers_of_each_sign_per_cm3": {"900 K": 2.4e+16}, "fermi_level_above_the_conduction_band_bottom_eV": {"300 K": [-0.02, 0.06, 0.29, null], "600 K": [-0.11, 0.03, 0.28, null], "900 K": [-0.22, -0.02, 0.27, null]}, "conductivity_mass_in_electron_masses": {"300 K": [0.24, 0.25, 0.3, null], "600 K": [0.26, 0.26, 0.31, null], "900 K": [0.27, 0.28, 0.32, null]}, "seebeck_mass_in_electron_masses": {"300 K": [0.23, 0.24, 0.26, null], "600 K": [0.24, 0.24, 0.26, null], "900 K": [0.25, 0.25, 0.27, null]}, "highest_power_factor_over_relaxation_time_1e10_W_per_m_K2_s": {"300 K": 2.0, "600 K": 5.4, "900 K": 9.7}, "doping_at_that_power_factor_per_cm3": {"300 K": 1e+19, "600 K": 3e+19, "900 K": 6e+19}, "seebeck_coefficient_at_that_power_factor_microvolt_per_K": {"300 K": -134, "600 K": -136, "900 K": -135}, "gap_of_these_bands_eV": 1.33}, "structure": {"cell": {"a": 8.685, "b": 5.255, "c": 5.884, "beta": 86.36}, "sites": [["Cu", "4e", 0.0231, 0.2452, 0.4938], ["Ga", "4e", 0.3911, 0.0846, 0.6725], ["O", "4e", 0.468, 0.1907, 0.3785], ["S", "4e", 0.1461, 0.5139, 0.2384]], "relaxed_in": "r²SCAN", "starting_structure": "a calculated one from the Open Quantum Materials Database"}, "ground_state": {"method": "r²SCAN", "program": "dft", "energy_above_hull_meV_per_atom": 90, "magnetic_order": "none"}, "notes_on_the_results": {"notes": ["The bands are r²SCAN's, corrected by a fit to HSE06's own levels at 38 k-points. Near the edges the fit misses a point that is left out of it by about 5 meV, on average.", "The bands have a gap of 1.33 eV, against a gap of 0.43 eV in r²SCAN with spin–orbit coupling.", "Within 0.3 eV of their bottom, the conduction bands have minima at Γ (one valley).", "The sums count the calculated bands' states within 1.2 eV of the band edges, with BoltzTraP2's limit on the Fermi function's argument (fd._FD_XMAX) set to 60. For the second set, our script finds the mean squared velocity at each energy in bins of 0.005 meV, on up to eight randomly shifted k-meshes.", "BoltzTraP2 interpolated the bands from 713 k-points that symmetry leaves distinct, and misses further points near the edges by about 1 meV. The crystal's lattice planes lie up to 8.7 Å apart, so each k-point near a band edge was put on a line of 12 across the zone, at right angles to those planes. As a check, the sums were repeated with lines of half as many, and with a Fourier series that is smoother from one line to the next, each time with other random shifts. That changes the given tables of Seebeck coefficients and conductivities by 2% or less, with a coefficient's size taken as at least 86 μV/K and at most 500.", "The undoped values hang on the gap, and the coefficient above all on the assumption that electrons and holes have the same relaxation time. At 900 K they hold only for a perfect crystal, since a real one's defects can outnumber so few carriers. At 300 and 600 K so few carriers cross the gap that they aren't given.", "A null Seebeck coefficient at one doping is where the Fermi level would lie over 0.5 eV beyond the gap, which wasn't calculated."]}, "run_times": {"this_property": ["r²SCAN+SOC single point with band energies, 14 runs (16 atoms, 72 k-points): from 22 s (bands at 5 k-points) to 80 s (bands at 80 k-points) on 16 vCPUs, summing to 11 min.", "Gaussian-process model of a hybrid's correction to the bands, 3 runs: 2 s each on 4 vCPUs (AMD EPYC), summing to 6 s.", "HSE06+SOC single point with band energies, 3 runs (16 atoms, 18 k-points, light settings): from 93 s to 1.9 min (both of those: bands at 9 k-points) on 32 vCPUs (AMD EPYC), summing to 5.3 min.", "BoltzTraP2, band interpolation and Boltzmann transport, 3 runs (16 atoms, 9 bands): from 15 s (461 irreducible k-points) to 18 s (713 irreducible k-points) on 4 vCPUs (Intel Xeon), summing to 49 s.", "BoltzTraP2, band interpolation and search for valleys (16 atoms, 9 bands, 320 irreducible k-points): 4 s on 4 vCPUs (Intel Xeon).", "Together these used 5.7 vCPU-hours."]}}